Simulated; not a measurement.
{"formula": "Hf4AuC2N", "space_group": "R-3m", "property": "optical response and colour of a metal", "method": {"name": "r²SCAN", "program": "dft", "known_error": "In our tests on 21 metals, its reflectance near 633 nm missed the measured one by 4 percentage points in the median, but by 19 to 28 in copper, TiN and AuAl₂, and in an earlier test by 38 in VN."}, "notes": ["The spectrum is that of independent particles, without local fields or spin–orbit coupling. The free electrons' damping isn't calculated, but taken as 0.1 eV. The transitions between bands are smeared by 0.1 eV, and their lifetimes, which would smooth peaks and dips, are left out.", "A reflectance is a flat surface's at normal incidence, and the colour is that of its mirror reflection in daylight. They and ε are means over polarisations. The film is free-standing and has that mean ε, and the sunlight is AM1.5G. The sphere is far smaller than the wavelength, and a value for a range is a mean over photon energy. The dip is the lowest clear local minimum from 390 to 750 nm, and its place is only rough.", "The lowest plasmon is taken as the first energy at which ε₁ rises through zero with an ε₂ under 2, or under 5 if that zero is sharp. The strongest peak of energy loss can lie far higher. Over 8 eV ε₁ often grazes zero, so the plasmon can be many eV wide, and another zero could have counted. Its energy hasn't been tested against measurement."], "structure": {"cell": {"a": 3.263, "c": 36.946}, "sites": [["Hf", "6c", 0, 0, 0.1303], ["Hf", "6c", 0, 0, 0.3938], ["Au", "3a", 0, 0, 0], ["C", "6c", 0, 0, 0.2386], ["N", "3b", 0, 0, 0.5]], "relaxed_in": "r²SCAN", "starting_structure": "a calculated one, made by putting other elements into a structure from the Materials Project or the Crystallography Open Database and relaxing it with the learned potential PET-OMat"}, "values": {"unscreened_plasma_energy_of_free_electrons_eV": 4.21, "least_unscreened_plasma_energy_over_polarisations_eV": 2.89, "polarisation_of_plasmon_and_onset": "across c", "lowest_plasmon_eV": 16.09, "interband_onset_eV": null, "reflectance_percent": {"450 nm": 43, "550 nm": 42, "633 nm": 42, "650 nm": 45}, "permittivity_at_633_nm": {"ε1": -0.24, "ε2": 8.9}, "dip_in_reflectance": {"wavelength_nm": 600, "reflectance_percent": 37}, "interband_ε2": {"0.5 eV": 29, "0.75 eV": 34, "1 eV": 29, "1.25 eV": 30, "1.5 eV": 23, "2 eV": 8.7, "3 eV": 8.6, "5 eV": 7.8}, "plasmonic_quality_−ε1/ε2_at_633_nm": 0.03, "colour_CIELAB": {"L*": 71, "a*": -3, "b*": -2, "C*": 4}, "sunlight_absorbed_by_an_opaque_piece_percent": 46, "daylight_through_a_10_nm_film_percent": 37, "width_of_hyperbolic_range_eV": 0.0, "absorption_of_a_small_sphere_in_water_um2_per_um3": {"400 to 700 nm": 21, "700 to 1350 nm": 6.2}, "mean_interband_ε2_from_800_to_2500_nm": 29}, "ground_state": {"method": "r²SCAN", "program": "dft", "energy_above_hull_meV_per_atom": 37, "magnetic_order": "none"}, "notes_on_the_results": {"notes": ["The free electrons' plasma energy is 4.21 eV (4.7 across c and 2.9 along c). The plasmon is given for light polarised across c, where the crystal conducts best. That polarisation's ε₁ first rises through zero at 1.07 eV, but with an ε₂ of 29 that is too damped to count as a plasmon. The lowest zero that is sharp, or has little loss, is the plasmon at 16.09 eV.", "Up to 8 eV, the mean ε₂ of the transitions between bands has local peaks of 36 at 0.8 eV, 15 at 2.4 eV and 9.0 at 7.1 eV. For light polarised across c, the ε₂ of the transitions between bands is already over 1 at 0.3 eV, the lowest energy that is looked at, so no onset is given. A clear window, in which it stays under 1 just above the plasmon, is looked for only where the plasmon lies under 5 eV.", "At 633 nm, by axis, ε is −1.7 + 8.9i across c and 2.8 + 8.8i along c. Depending on the polarisation, it reflects 45% across c and 35% along c, a contrast of 10 points.", "Between 0.5 and 5 eV, a small sphere of it in water absorbs with its most prominent peak at 1.92 eV, where its cross-section for each volume is 21 μm² per μm³ and ε is −2.9 + 9.2i for the polarisation that absorbs most. By 5 eV that cross-section has risen further, to 35. The sphere's plasmon needs ε₁ near −3.5 and a small ε₂.", "From 2.57 eV to 3.05 eV, ε₁ is negative for one polarisation and positive for another, and that is the widest of several such stretches. But to count as hyperbolic it has to be larger in size than ε₂ in both, and no such range is 0.05 eV wide. Within that stretch it comes nearest at 2.80 eV, where ε is 2.6 + 10i across c and −4.4 + 10i along c."]}, "run_times": {"this_property": ["r²SCAN single point with independent-particle optics (8 atoms, 675 k-points, 125 bands, k·p interpolation between the k-points): 75 s on 4 vCPUs (AMD EPYC)."]}}